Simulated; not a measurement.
{"formula": "Cr3AlB4", "space_group": "Pmmm", "property": "phonon-limited electrical resistivity", "method": {"name": "An attempt at harmonic phonons and their coupling to the electrons by linear response in r²SCAN, without spin–orbit coupling, and then at the Boltzmann equation, whose result our own script scales to the converged plasma energy", "program": "dft", "known_error": "In our tests it gave 0.35 to 1.6 times the measured resistivities of 37 compounds, and typically 0.85 times."}, "notes": ["The remaining notes are on the crystal's structure and ground state.", "r²SCAN can give a metal moments that are too large, or that the real one lacks, and can choose the wrong order."], "caution": "Some of these results are doubtful; see the notes after them.", "structure": {"cell": {"a": 2.971, "b": 2.923, "c": 8.041}, "sites": [["Cr", "1a", 0, 0, 0], ["Cr", "2r", 0, 0.5, 0.2988], ["Al", "1d", 0.5, 0, 0.5], ["B", "2s", 0.5, 0, 0.2226], ["B", "2t", 0.5, 0.5, 0.1075]], "relaxed_in": "r²SCAN", "starting_structure": "a measured one from the Crystallography Open Database"}, "values": {"resistivity_300K_microohm_cm": null}, "ground_state": {"method": "r²SCAN", "program": "dft", "energy_above_hull_meV_per_atom": 0, "magnetic_order": "antiferromagnetic", "kind_of_order_is_decided_in_this_method": false}, "notes_on_the_results": {"notes": ["No value is given. The ground state has moments, which a run in PBEsol didn't keep, and this calculation is of the crystal without them.", "The run's numbers follow all the same. They may be far off.", "The DFT code relaxed the crystal again in r²SCAN, where its volume is 1.8% smaller. Linear response gave its harmonic phonons and their coupling to the electrons, on a mesh that stands for a supercell 12 Å wide. The electrons' smearing of 0.4 eV, with which the phonons were calculated, can hide a weak charge-density wave. For the sums over the Fermi surface, the phonons and their coupling were interpolated onto a much denser mesh.", "By the Boltzmann equation, phonons give a perfect crystal 32.9 μΩ cm at 300 K, as the inverse of its mean conductivity. It is 18.0 along a, 39.0 along b and 100 along c.", "Carriers, in r²SCAN: a plasma energy of 2.93 eV, 0.43 states per eV per atom at the Fermi level, and a root mean square speed of 0.26 × 10⁶ m/s. The plasma energy is a root mean square over directions. It is 3.75 along a, 2.93 along b and 1.80 along c. The density of states is averaged over much less than 0.1 eV, and a mean over that range differs from it.", "Scattering: λ = 0.38, and λ_tr = 0.49 with each collision counted by how much it turns the current. Half of λ_tr comes from phonons under 23.7 meV. The lifetime, by Drude's formula, is 17.3 fs.", "In μΩ cm, the resistivity is 1207 λ_tr over the square of the plasma energy in eV, times 0.88 for how fully 300 K excites the phonons, and times 0.54 for the rest: the current favours the states that scatter least, and the bands change within kT of the Fermi level. With only the temperature and the phonons' excitation changed, as in Ziman's formula, it rises by 0.407% per K at 300 K, and falls to 3.52 μΩ cm at 77 K, where that formula errs high. Half of the resistivity at 77 K comes from phonons under 17.5 meV.", "The mean free path, weighted by the current, is 8.14 nm. A square wire 8 nm wide along a, the best of three directions at right angles, would have 28.7 μΩ cm, if its walls scatter every electron diffusely. Wires in other directions may differ: in our two tests on cubic metals, they gave up to 7% more in NiAl, and about twice as much in ReO₃.", "By Drude's formula, the resistivity is scaled from the plasma energy on the Fermi surface's mesh to the converged one. The mean free path isn't scaled, and its change with the mesh isn't given. With an eighth of the points on the mesh for the Fermi surface, the resistivity comes out 1% lower, and changes by up to 2% along single directions, and the wire's differs by under 1%. The full mesh's density of states is within 3% of the converged one. The phonons' own mesh wasn't refined. At q = (0, 0, 0.5), q = (0, 0.5, 0), q = (0, 0.5, 0.5), q = (0.5, 0, 0), q = (0.5, 0, 0.5) and q = (0.5, 0.5, 0) in the reciprocal axes of the cell that is given, where a distortion would double the primitive cell, the phonons are merely interpolated, so an instability there could be missed.", "The remaining notes are on the crystal's structure and ground state.", "The magnetic order is undecided, since the lowest states are too close to rank with confidence.", "In its magnetic order, a distortion shifts atoms by up to 0.02 Å, which is averaged out in the structure that is given."]}, "run_times": {"this_property": ["r²SCAN single point, 2 runs (8 atoms): 6 s (128 k-points) and 24 s (1,260 k-points) on 4 vCPUs.", "r²SCAN relaxation (8 atoms, 540 k-points, 6 steps): 8 s on 16 vCPUs (AMD EPYC).", "r²SCAN DFPT electron–phonon coupling with its ground state, Boltzmann resistivity and Eliashberg equations (8 atoms, 486 k-points, 18-point q-mesh, 9,216-point fine k- and q-mesh): 75 min on 60 vCPUs (Intel Xeon).", "Together these used 75 vCPU-hours."]}}